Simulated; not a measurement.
{"formula": "Bi2CuSbS5", "space_group": "Cmc2_1", "property": "Bader charges", "method": {"name": "r²SCAN, with Bader's analysis of the density", "program": "our DFT code", "known_error": "In our tests on over 100 crystals, our DFT code's and VASP's mean charges of an element differed by 0.01 e in the median, and by about 0.3 e at most, in perchlorates, where our DFT code's match a calculation with all the electrons."}, "notes": ["Sites are numbered by element in the order of the structure's list, and are given only where an element's atoms differ by 0.05 e or more.", "A Bader charge is not an oxidation state: in a salt it's usually smaller, and in an alloy it also counts how the atoms share the space.", "Our own script averages the atoms' charges, and gives any maximum of the density on a bond between two like atoms of a non-metal or metalloid to those atoms.", "The values leave out spin–orbit coupling.", "The remaining notes are on the crystal's structure and ground state.", "The ground state's two gaps alone don't show whether spin–orbit coupling has inverted the bands.", "r²SCAN puts Cu's and Ag's filled d levels too high, so such a compound's gap is typically 0.6 to 1.1 eV too narrow, and can close.", "With spin–orbit coupling a gap in r²SCAN is usually too narrow, unless the bands are inverted, so it needn't be nearer the real one than the gap without."], "structure": {"cell": {"a": 3.904, "b": 17.755, "c": 12.23}, "sites": [["Bi", "4a", 0, 0.084, 0], ["Bi", "4a", 0, 0.112, 0.3926], ["Cu", "4a", 0, 0.4278, 0.1997], ["Sb", "4a", 0, 0.229, 0.6421], ["S", "4a", 0, 0.0474, 0.5988], ["S", "4a", 0, 0.2962, 0.9566], ["S", "4a", 0, 0.3029, 0.2682], ["S", "4a", 0, 0.3702, 0.6598], ["S", "4a", 0, 0.4844, 0.3692]], "relaxed_in": "r²SCAN", "starting_structure": "a calculated one from the Alexandria database"}, "values": {"mean_charges_e": {"Bi": 1.3, "Cu": 0.56, "Sb": 1.23, "S": -0.88}, "charges_of_unlike_sites_e": {"S1": -0.84, "S2": -0.88, "S3": -0.83, "S4": -0.91, "S5": -0.93}, "mean_basin_volumes_Å3": {"Bi": 23.8, "Cu": 13.8, "Sb": 21.0, "S": 25.9}}, "ground_state": {"method": "r²SCAN", "program": "our DFT code", "energy_above_hull_meV_per_atom": 64, "magnetic_order": "none"}, "run_times": {"this_property": ["Our DFT code, r²SCAN single point with Bader charges (18 atoms, 120 k-points): 64 s on 4 vCPUs (AMD EPYC)."]}}